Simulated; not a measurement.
{"formula": "In4Sn5Bi", "space_group": "P4/mmm", "property": "relaxed structure and formation energy", "method": {"name": "r²SCAN", "program": "dft", "known_error": "On alloys and other crystals with few anions or none in our tests, it missed measured formation enthalpies by 0.05 eV per atom and volumes by 1.5% on average. Its competing phases and elements may have used any of our builds. Put on one zero, their energies agreed within 0.13 meV per atom in nine of ten, but about one magnetic run in fifty ended in another state."}, "notes": ["A learned potential took the relaxation's first steps, and DFT finished it. No distortion of lower symmetry was looked for, except any that an order of spins or orbitals brings, so the crystal may be unstable against one.", "The hull is built from a list of measured and predicted phases of these elements, in the same method. Most of those were relaxed by a learned potential and then loosely by DFT, which in a few left the potential's cell as it was.", "Without spin–orbit coupling, which lowers free atoms of Tl, Pb, Bi and Po, the cohesive energy is too high.", "The states at the Fermi level are averaged over about 0.1 eV.", "A label such as In1 counts that element's sites, in the structure's order.", "The formation energy is relative to tetragonal In, grey Sn and rhombohedral Bi.", "Our list of phases has no other structure of this formula, so none was compared.", "r²SCAN puts grey tin, the reference for Sn, about 0.1 eV per atom too far below white tin, the metal (against the real difference in Mehl et al., arXiv:2010.07168). So a metal's formation energy can be about 0.1 eV too high for each Sn atom, as our fit to measured intermetallics also finds, with a wide scatter. That changes its energy above the hull only where elemental Sn is a competing phase."], "structure": {"cell": {"a": 3.425, "c": 23.349}, "sites": [["In", "2g", 0, 0, 0.0986], ["In", "2g", 0, 0, 0.2941], ["Sn", "1c", 0.5, 0.5, 0], ["Sn", "2h", 0.5, 0.5, 0.1966], ["Sn", "2h", 0.5, 0.5, 0.3924], ["Bi", "1b", 0, 0, 0.5]], "relaxed_in": "r²SCAN", "before_relaxation": {"source": "a calculated one from the Alexandria database", "space_group": "P4/mmm", "cell": {"a": 3.529, "c": 22.403}, "sites": [["In", "2g", 0, 0, 0.0983], ["In", "2g", 0, 0, 0.2955], ["Sn", "1c", 0.5, 0.5, 0], ["Sn", "2h", 0.5, 0.5, 0.1982], ["Sn", "2h", 0.5, 0.5, 0.3951], ["Bi", "1b", 0, 0, 0.5]]}}, "values": {"formation_energy_eV_per_atom": 0.147, "energy_above_hull_meV_per_atom": 171, "cohesive_energy_eV_per_atom": 2.67, "band_gap_eV": 0.0, "states_at_fermi_level_per_eV_per_atom": 0.46, "unenhanced_sommerfeld_coefficient_mJ_per_K2_per_mol_of_atoms": 1.08, "density_g_per_cm3": 7.65, "volume_Å3_per_atom": 27.39, "magnetic_order": "none", "formation_energy_with_spin_orbit_eV_per_atom": 0.15, "band_gap_with_spin_orbit_eV": 0.0, "states_at_fermi_level_with_spin_orbit_per_eV_per_atom": 0.46, "dimensions_of_bonding": 3, "is_polar": false, "nearest_neighbours_Å": {"In–Sn": 3.32, "Bi–Bi": 3.42}, "neighbours": {"In1": "8 Sn (4 at 3.33 and 4 at 3.34 Å) and 4 In at 3.42 Å [cuboctahedron]", "In2": "8 Sn (4 at 3.32 and 4 at 3.34 Å) and 4 In at 3.42 Å [cuboctahedron]", "Sn1": "8 In at 3.34 Å and 4 Sn at 3.42 Å [cuboctahedron]", "Sn2": "8 In (4 at 3.32 and 4 at 3.33 Å) and 4 Sn at 3.42 Å [cuboctahedron]", "Sn3": "4 In at 3.34 Å, 4 Sn at 3.42 Å and 4 Bi at 3.49 Å [cuboctahedron]", "Bi": "4 Bi at 3.42 Å and 8 Sn at 3.49 Å [cuboctahedron]"}, "lowest_mixture_of_other_formulas": [{"formula": "Sn", "share_of_atoms": 0.5}, {"formula": "In", "space_group": "Cmce", "share_of_atoms": 0.3, "formation_energy_eV_per_atom": -0.019, "lies_below_the_elements_reference": true, "structure_is_by_analogy": true}, {"formula": "InBi", "space_group": "F-43m", "share_of_atoms": 0.2, "formation_energy_eV_per_atom": -0.087, "structure_is_from": "the Materials Project"}], "energy_above_that_mixture_meV_per_atom": 171}, "notes_on_the_results": {"notes": ["The values with spin–orbit coupling rest on a further run, with no atom moved. All the others leave it out. The coupling's change in the states at the Fermi level is only rough, above all near a band's edge, since its tetrahedra aren't corrected for the bands' curvature.", "The InBi in the mixture lies 63 meV per atom below a measured form, which is in space group P4/nmm (COD 9008957).", "No lower state came from starting with parallel or opposed spins."]}, "run_times": {"relaxation_and_ground_state": ["The learned potential PET-MAD, first guess at the structure, which DFT may not use (10 atoms): 37 s on 4 vCPUs (AMD EPYC).", "r²SCAN single point, 8 runs (10 atoms): from 10 s (196 k-points, light settings) to 16 s (128 k-points, spin-polarised, light settings) on 4 vCPUs (AMD EPYC), summing to 1.7 min.", "r²SCAN single point, 4 runs (20 atoms, spin-polarised, light settings): from 9 s (81 k-points) to 13 s (98 k-points) on 16 vCPUs (AMD EPYC), summing to 44 s.", "r²SCAN relaxation, 2 runs (10 atoms): 14 s (144 k-points, 6 steps) and 15 s (392 k-points, 5 steps) on 16 vCPUs (AMD EPYC).", "r²SCAN single point with band energies (10 atoms, 162 k-points, bands at 100 k-points): 12 s on 16 vCPUs (AMD EPYC).", "r²SCAN single point with density of states (10 atoms, 98 k-points, 784-point k-mesh for the density of states): 13 s on 16 vCPUs (AMD EPYC).", "r²SCAN+SOC single point with density of states (10 atoms, 98 k-points, 784-point k-mesh for the density of states): 29 s on 16 vCPUs (AMD EPYC).", "Together these used 43 vCPU-minutes."]}}